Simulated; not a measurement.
{"material": "Be on AlAs(110)", "family": "semiconductors under one contact", "design": {"semiconductor": "AlAs", "face": "(110)", "contact": "Be"}, "name": "Be on AlAs(110)", "semiconductor": "AlAs", "semiconductor_face": "(110)", "contact": "Be", "contact_structure": "hcp", "contact_space_group": "P6_3/mmc", "spin": "none, so any magnetic order is left out", "terminating_element": null, "segregated_element": null, "method": "Periodic cells of alternating semiconductor and contact, each with two interfaces and its own orientation of the contact, which takes the strain. The learned potential PET-MAD chose each cell's endings and arrangement. Our DFT code then relaxed all but the semiconductor's middle in r²SCAN (PAW, 480 eV). A barrier joins r²SCAN's Fermi level to the bulk's HSE06 band edges through the electrostatic potential in that middle, with spin–orbit coupling in the valence edge. It and the interface energy are means of the cell's two interfaces. The interface energy is against the bulk semiconductor and the strained contact, whose strain energy is the learned potential's, at the chemical potentials given, which are in the middle of any range that is left free, and against the pure element for any added atoms. That with no reservoir has each cell at the potentials that favour it least, of those that the two crystals allow. A relaxation has settled once its forces are under 0.12 eV/Å and the next step promises under 0.03 eV, or once they are under 0.35 eV/Å and two steps have gained under 0.03 eV.", "check_against_measurements": {"summary": "The calculated electron barriers were compared with 84 published values, for cleanly laid metals and a few silicides on 16 semiconductors, and their difference between two semiconductors under one contact was 0.42 eV off (root mean square), or 0.38 eV without two partly finished cases. Diamond, SiC, GaN and ZnO were then set aside, as their barriers had been 0.6 to 1.2 eV off in separate checks of changing the contact, and on the other eleven it was 0.30 eV off, against 0.58 eV for predicting none, with barriers that were 0.16 eV too low on average, and nearly 0.4 eV on ZnS, ZnTe and CdTe. The difference between two contacts on one III–V crystal was worse than predicting none, and so was that between two nitrides or other such compounds on Si or Ge. On Ge, counting a later comparison, six of the seven contacts that were calculated under 0.35 eV measure 0.49 to 0.60. The ordered alloys, InAs, GaSb, AlSb, AlP, BP, BAs, BeTe, CdSe, the polar faces of CdS, compound contacts on any of these but Si and Ge, hole barriers, interface energies and the effect of changing the face are unchecked.", "properties": {"electron barrier": {"bar": "missed, with an error in a change of 0.42 eV, against a bar of 0.40 and 1.50 for predicting no change, once two partly finished cases are counted", "least_change_taken_as_resolved": "0.45 eV"}}, "failed": {"a barrier's change between two contacts on one III–V crystal": "an error in a change of 0.22 eV, against a bar of 0.40 and 0.17 for predicting no change", "a barrier's change between two nitrides or other such compounds on Si or Ge": "an error in a change of 0.36 eV, against a bar of 0.40 and 0.26 for predicting no change"}}, "notes": ["arsenic's chemical potential is against its layers as r²SCAN relaxed them, which lie much further apart than in grey arsenic", "every interface is clean and at 0 K; the search lets the outer 3 to 4 Å of each crystal mix, which for a reactive metal can take up most or all of the contact, as that may be only 11 Å thick", "the search is short and can miss the lowest arrangement, and the barriers have no image lowering or band bending", "the k-mesh is shifted to leave out the zone's centre, so states at a band's very edge aren't sampled; a negative barrier means that the Fermi level lies in the band, and its size is rough", "VASP supplied the band edges' small steps from the k-mesh to the true extrema, and the spin–orbit shift"], "electron_barrier_eV": 0.64, "hole_barrier_eV": 1.35, "hse06_band_gap_eV": 1.99, "interface_energy_J_per_m2": 1.78, "interface_energy_with_no_reservoir_J_per_m2": 1.81, "values_are": "means over the cells", "cells_without_a_result": 0, "barrier_standard_error_eV": 0.11, "barrier_standard_error_is": "from these cells' scatter", "chemical_potentials_against_the_elements_eV": {"Al": -0.63, "As": -0.63, "Be": 0.0}, "cells": [{"contact_face": "(0001)", "contact_strains_percent": [2.4, 0.3], "area_angstrom2": 91.1, "formula": "Al52As52Be160", "electron_barrier_eV": 0.48, "hole_barrier_eV": 1.51, "interface_energy_J_per_m2": 1.72, "k_mesh": [4, 2, 1], "largest_force_eV_per_angstrom": 0.055, "relaxation_settled": true, "thickest_mixed_layer_angstrom": 0.0, "contact_atoms": 160, "contact_atoms_over_3.6_angstrom_from_the_semiconductors": 120, "structure_from_the_learned_potential": {"lattice_angstrom": [[8.028, 0.0, 0.0], [0.0, 11.353, 0.0], [-0.758, 4.51, 40.78]], "species": ["Be", "Be", "Be", "Be", "Be", "Be", "Be", "Be", "Be", "Be", "Be", "Be", "Be", "Be", "Be", "Be", "Be", "Be", "Be", "Be", "Be", "Be", "Be", "Be", "Be", "Be", "Be", "Be", "Be", "Be", "Be", "Be", "Be", "Be", "Be", "Be", "Be", "Be", "Be", "Be", "Al", "Al", "Al", "Al", "As", "As", "As", "As", "As", "As", "As", "As", "Al", "Al", "Al", "Al", "Al", "Al", "Al", "Al", "As", "As", "As", "As", "Al", "As", "Al", "As", "Al", "As", "Al", "As", "Al", "As", "Al", "As", "Al", "As", "Al", "As", "Al", "As", "Al", "As", "Al", "As", "Al", "As", "Al", "As", "Al", "As", "Al", "As", "Al", "As", "Al", "As", "Al", "As", "Al", "As", "Al", "As", "Al", "As", "Al", "As", "Al", "As", "Al", "As", "Al", "As", "Al", "As", "Al", "As", "Al", "As", "As", "As", "As", "As", "Al", "Al", "Al", "Al", "Al", "Al", "Al", "Al", "As", "As", "As", "As", "As", "As", "As", "As", "Al", "Al", "Al", "Al", "Be", "Be", "Be", "Be", "Be", "Be", "Be", "Be", "Be", "Be", "Be", "Be", "Be", "Be", "Be", "Be", "Be", "Be", "Be", "Be", "Be", "Be", "Be", "Be", "Be", "Be", "Be", "Be", "Be", "Be", "Be", "Be", "Be", "Be", "Be", "Be", "Be", "Be", "Be", "Be", "Be", "Be", "Be", "Be", "Be", "Be", "Be", "Be", "Be", "Be", "Be", "Be", "Be", "Be", "Be", "Be", "Be", "Be", "Be", "Be", "Be", "Be", "Be", "Be", "Be", "Be", "Be", "Be", "Be", "Be", "Be", "Be", "Be", "Be", "Be", "Be", "Be", "Be", "Be", "Be", "Be", "Be", "Be", "Be", "Be", "Be", "Be", "Be", "Be", "Be", "Be", "Be", "Be", "Be", "Be", "Be", "Be", "Be", "Be", "Be", "Be", "Be", "Be", "Be", "Be", "Be", "Be", "Be", "Be", "Be", "Be", "Be", "Be", "Be", "Be", "Be", "Be", "Be", "Be", "Be"], "cartesian_positions_angstrom": [[1.732, 7.387, -15.99], [5.746, 7.387, -15.99], [1.7, 2.842, -15.963], [5.713, 2.842, -15.962], [3.711, 1.714, -15.953], [7.724, 1.714, -15.953], [1.718, 0.601, -15.925], [5.731, 0.601, -15.925], [7.735, 8.534, -15.921], [3.721, 8.534, -15.921], [7.735, 3.995, -15.91], [3.722, 3.995, -15.91], [5.725, 9.677, -15.907], [1.711, 9.677, -15.907], [7.762, 6.26, -15.902], [3.748, 6.26, -15.902], [7.737, 10.818, -15.9], [3.724, 10.818, -15.9], [1.725, 5.134, -15.884], [5.739, 5.134, -15.884], [1.048, 8.475, -14.226], [5.062, 8.475, -14.226], [7.04, 2.803, -14.211], [3.026, 2.803, -14.211], [3.001, 7.395, -14.184], [7.014, 7.395, -14.184], [1.038, 1.706, -14.179], [5.052, 1.706, -14.179], [1.06, 6.32, -14.104], [5.074, 6.32, -14.104], [1.052, 4.009, -14.102], [5.065, 4.009, -14.101], [7.032, 0.625, -14.092], [3.018, 0.625, -14.092], [7.054, 9.668, -14.095], [3.041, 9.668, -14.095], [1.011, 10.806, -14.044], [5.025, 10.806, -14.044], [7.092, 5.153, -14.035], [3.078, 5.153, -14.035], [6.096, 8.414, -12.049], [2.082, 8.414, -12.049], [5.946, 2.705, -12.051], [1.932, 2.705, -12.051], [7.937, 4.226, -12.028], [3.924, 4.226, -12.028], [0.096, 9.941, -12.01], [4.109, 9.941, -12.01], [6.078, 7.072, -10.025], [2.064, 7.072, -10.025], [1.96, 1.402, -10.008], [5.973, 1.402, -10.008], [0.051, 5.691, -10.027], [4.065, 5.691, -10.027], [7.984, 11.377, -10.01], [3.97, 11.377, -10.01], [6.018, 8.515, -8.014], [2.004, 8.515, -8.014], [2.016, 2.848, -8.007], [6.03, 2.848, -8.007], [4.027, 4.255, -8.044], [0.013, 4.255, -8.043], [8.02, 9.924, -8.041], [4.007, 9.924, -8.041], [0.0, 0.0, -6.021], [6.021, 7.095, -6.021], [0.0, 5.676, -6.021], [6.021, 1.419, -6.021], [4.014, 0.0, -6.021], [2.007, 7.095, -6.021], [4.014, 5.676, -6.021], [2.007, 1.419, -6.021], [2.007, 2.838, -4.014], [0.0, 9.934, -4.014], [2.007, 8.514, -4.014], [0.0, 4.257, -4.014], [6.021, 2.838, -4.014], [4.014, 9.934, -4.014], [6.021, 8.514, -4.014], [4.014, 4.257, -4.014], [4.014, 5.676, -2.007], [2.007, 1.419, -2.007], [4.014, 0.0, -2.007], [2.007, 7.095, -2.007], [8.028, 5.676, -2.007], [6.021, 1.419, -2.007], [8.028, 0.0, -2.007], [6.021, 7.095, -2.007], [6.021, 8.514, 0.0], [4.014, 4.257, 0.0], [6.021, 2.838, 0.0], [4.014, 9.934, 0.0], [2.007, 8.514, 0.0], [0.0, 4.257, 0.0], [2.007, 2.838, 0.0], [0.0, 9.934, 0.0], [0.0, 0.0, 2.007], [6.021, 7.095, 2.007], [0.0, 5.676, 2.007], [6.021, 1.419, 2.007], [4.014, 0.0, 2.007], [2.007, 7.095, 2.007], [4.014, 5.676, 2.007], [2.007, 1.419, 2.007], [2.007, 2.838, 4.014], [0.0, 9.934, 4.014], [2.007, 8.514, 4.014], [0.0, 4.257, 4.014], [6.021, 2.838, 4.014], [4.014, 9.934, 4.014], [6.021, 8.514, 4.014], [4.014, 4.257, 4.014], [4.014, 5.676, 6.021], [2.007, 1.419, 6.021], [4.014, 0.0, 6.021], [2.007, 7.095, 6.021], [0.0, 5.676, 6.021], [6.021, 1.419, 6.021], [0.0, 0.0, 6.021], [6.021, 7.095, 6.021], [0.007, 9.917, 8.036], [4.021, 9.917, 8.036], [4.001, 4.251, 8.04], [8.015, 4.251, 8.04], [1.998, 2.845, 8.008], [6.012, 2.845, 8.008], [2.009, 8.508, 8.018], [6.023, 8.508, 8.018], [0.048, 11.368, 10.004], [4.062, 11.368, 10.004], [3.961, 5.68, 10.027], [7.974, 5.68, 10.027], [6.072, 1.392, 10.004], [2.058, 1.392, 10.004], [5.963, 7.062, 10.03], [1.949, 7.062, 10.03], [7.933, 9.942, 12.012], [3.919, 9.942, 12.012], [0.086, 4.21, 12.027], [4.1, 4.21, 12.027], [1.933, 8.411, 12.05], [5.947, 8.411, 12.05], [6.09, 2.69, 12.049], [2.076, 2.69, 12.049], [0.928, 5.131, 14.034], [4.942, 5.131, 14.034], [7.008, 10.781, 14.05], [2.994, 10.781, 14.05], [0.965, 9.638, 14.097], [4.979, 9.638, 14.097], [0.988, 0.6, 14.088], [5.002, 0.6, 14.088], [6.967, 3.98, 14.103], [2.953, 3.98, 14.103], [2.942, 6.292, 14.103], [6.956, 6.292, 14.103], [6.976, 1.683, 14.177], [2.963, 1.683, 14.177], [1.006, 7.37, 14.183], [5.019, 7.37, 14.183], [4.992, 2.779, 14.209], [0.979, 2.779, 14.209], [6.97, 8.445, 14.229], [2.956, 8.445, 14.229], [6.29, 5.105, 15.884], [2.276, 5.105, 15.884], [0.282, 10.79, 15.902], [4.296, 10.79, 15.902], [0.255, 6.232, 15.9], [4.269, 6.232, 15.9], [6.306, 9.649, 15.91], [2.292, 9.648, 15.91], [0.281, 3.967, 15.912], [4.295, 3.967, 15.912], [4.296, 8.507, 15.923], [0.282, 8.507, 15.923], [2.287, 0.573, 15.923], [6.3, 0.573, 15.923], [0.29, 1.688, 15.951], [4.304, 1.688, 15.951], [6.315, 2.814, 15.963], [2.302, 2.814, 15.963], [6.286, 7.36, 15.99], [2.273, 7.36, 15.99], [6.987, 3.966, 17.708], [2.973, 3.966, 17.708], [0.962, 5.102, 17.699], [6.979, 6.231, 17.717], [4.975, 5.102, 17.699], [2.965, 6.231, 17.717], [0.953, 7.367, 17.73], [6.978, 8.505, 17.722], [4.967, 7.367, 17.73], [2.964, 8.505, 17.722], [0.961, 9.642, 17.701], [6.989, 10.78, 17.703], [4.974, 9.642, 17.701], [2.975, 10.78, 17.703], [0.97, 0.558, 17.715], [6.988, 1.693, 17.736], [4.984, 0.558, 17.715], [2.974, 1.693, 17.736], [0.966, 2.832, 17.723], [4.979, 2.832, 17.723], [6.295, 5.098, 19.491], [2.281, 5.098, 19.491], [0.276, 6.233, 19.494], [6.298, 7.37, 19.51], [4.289, 6.233, 19.494], [2.284, 7.37, 19.51], [0.276, 8.506, 19.498], [6.297, 9.641, 19.494], [4.29, 8.506, 19.498], [2.283, 9.641, 19.494], [0.28, 10.776, 19.494], [6.304, 0.557, 19.499], [4.293, 10.776, 19.494], [2.291, 0.557, 19.499], [0.282, 1.693, 19.503], [6.3, 2.829, 19.508], [4.296, 1.693, 19.503], [2.287, 2.829, 19.508], [0.276, 3.963, 19.498], [4.29, 3.963, 19.498], [6.982, 3.964, 21.284], [2.968, 3.964, 21.284], [0.957, 5.097, 21.277], [6.976, 6.233, 21.278], [4.971, 5.097, 21.277], [2.962, 6.233, 21.278], [0.955, 7.37, 21.278], [6.982, 8.504, 21.286], [4.969, 7.37, 21.278], [2.968, 8.504, 21.286], [0.964, 9.639, 21.287], [6.984, 10.773, 21.281], [4.978, 9.639, 21.287], [2.97, 10.773, 21.281], [0.962, 0.556, 21.27], [6.984, 1.694, 21.288], [4.975, 0.556, 21.27], [2.97, 1.694, 21.288], [0.963, 2.829, 21.291], [4.977, 2.829, 21.291], [6.288, 5.096, 23.061], [2.274, 5.096, 23.061], [0.271, 6.232, 23.044], [6.292, 7.371, 23.06], [4.284, 6.232, 23.044], [2.278, 7.371, 23.06], [0.271, 8.505, 23.074], [6.296, 9.642, 23.081], [4.285, 8.505, 23.074], [2.282, 9.642, 23.081], [0.279, 10.77, 23.061], [6.305, 0.553, 23.049], [4.292, 10.77, 23.061], [2.292, 0.553, 23.049], [0.282, 1.691, 23.061], [6.299, 2.828, 23.082], [4.296, 1.691, 23.061], [2.286, 2.828, 23.082], [0.27, 3.966, 23.078], [4.284, 3.966, 23.078]]}, "structure_relaxed_in_r2scan": {"lattice_angstrom": [[8.028, 0.0, 0.0], [0.0, 11.353, 0.0], [-0.749, 4.513, 40.795]], "species": ["Be", "Be", "Be", "Be", "Be", "Be", "Be", "Be", "Be", "Be", "Be", "Be", "Be", "Be", "Be", "Be", "Be", "Be", "Be", "Be", "Be", "Be", "Be", "Be", "Be", "Be", "Be", "Be", "Be", "Be", "Be", "Be", "Be", "Be", "Be", "Be", "Be", "Be", "Be", "Be", "Al", "Al", "Al", "Al", "As", "As", "As", "As", "As", "As", "As", "As", "Al", "Al", "Al", "Al", "Al", "Al", "Al", "Al", "As", "As", "As", "As", "Al", "As", "Al", "As", "Al", "As", "Al", "As", "Al", "As", "Al", "As", "Al", "As", "Al", "As", "Al", "As", "Al", "As", "Al", "As", "Al", "As", "Al", "As", "Al", "As", "Al", "As", "Al", "As", "Al", "As", "Al", "As", "Al", "As", "Al", "As", "Al", "As", "Al", "As", "Al", "As", "Al", "As", "Al", "As", "Al", "As", "Al", "As", "Al", "As", "As", "As", "As", "As", "Al", "Al", "Al", "Al", "Al", "Al", "Al", "Al", "As", "As", "As", "As", "As", "As", "As", "As", "Al", "Al", "Al", "Al", "Be", "Be", "Be", "Be", "Be", "Be", "Be", "Be", "Be", "Be", "Be", "Be", "Be", "Be", "Be", "Be", "Be", "Be", "Be", "Be", "Be", "Be", "Be", "Be", "Be", "Be", "Be", "Be", "Be", "Be", "Be", "Be", "Be", "Be", "Be", "Be", "Be", "Be", "Be", "Be", "Be", "Be", "Be", "Be", "Be", "Be", "Be", "Be", "Be", "Be", "Be", "Be", "Be", "Be", "Be", "Be", "Be", "Be", "Be", "Be", "Be", "Be", "Be", "Be", "Be", "Be", "Be", "Be", "Be", "Be", "Be", "Be", "Be", "Be", "Be", "Be", "Be", "Be", "Be", "Be", "Be", "Be", "Be", "Be", "Be", "Be", "Be", "Be", "Be", "Be", "Be", "Be", "Be", "Be", "Be", "Be", "Be", "Be", "Be", "Be", "Be", "Be", "Be", "Be", "Be", "Be", "Be", "Be", "Be", "Be", "Be", "Be", "Be", "Be", "Be", "Be", "Be", "Be", "Be", "Be"], "cartesian_positions_angstrom": [[1.732, 7.392, -15.98], [5.745, 7.392, -15.98], [1.696, 2.845, -15.97], [5.709, 2.845, -15.97], [3.703, 1.723, -15.967], [7.717, 1.723, -15.967], [1.716, 0.606, -15.935], [5.73, 0.606, -15.935], [7.732, 8.536, -15.935], [3.719, 8.536, -15.935], [7.725, 3.994, -15.909], [3.711, 3.994, -15.909], [5.724, 9.686, -15.924], [1.71, 9.686, -15.924], [7.755, 6.268, -15.915], [3.742, 6.268, -15.915], [7.742, 10.819, -15.891], [3.729, 10.819, -15.891], [1.711, 5.132, -15.892], [5.725, 5.132, -15.892], [1.048, 8.495, -14.234], [5.062, 8.495, -14.234], [7.024, 2.822, -14.225], [3.01, 2.822, -14.225], [3.006, 7.404, -14.174], [7.02, 7.404, -14.174], [1.038, 1.707, -14.176], [5.051, 1.707, -14.176], [1.053, 6.325, -14.119], [5.067, 6.325, -14.119], [1.031, 4.01, -14.12], [5.044, 4.01, -14.12], [7.026, 0.63, -14.112], [3.013, 0.63, -14.112], [7.053, 9.664, -14.114], [3.04, 9.664, -14.114], [1.021, 10.81, -14.041], [5.035, 10.81, -14.041], [7.077, 5.157, -14.036], [3.063, 5.157, -14.036], [6.116, 8.428, -12.062], [2.102, 8.428, -12.062], [5.934, 2.715, -12.068], [1.92, 2.715, -12.068], [7.935, 4.195, -11.974], [3.921, 4.195, -11.974], [0.1, 9.894, -11.947], [4.114, 9.894, -11.947], [6.07, 7.076, -10.026], [2.056, 7.076, -10.026], [1.966, 1.409, -10.008], [5.98, 1.409, -10.008], [0.041, 5.694, -10.027], [4.055, 5.694, -10.027], [7.992, 11.382, -10.009], [3.978, 11.382, -10.009], [6.023, 8.515, -8.035], [2.009, 8.515, -8.035], [2.009, 2.849, -8.026], [6.023, 2.849, -8.026], [4.021, 4.259, -8.028], [0.007, 4.259, -8.028], [8.025, 9.929, -8.025], [4.011, 9.929, -8.025], [0.0, 0.0, -6.021], [6.021, 7.095, -6.021], [0.0, 5.676, -6.021], [6.021, 1.419, -6.021], [4.014, 0.0, -6.021], [2.007, 7.095, -6.021], [4.014, 5.676, -6.021], [2.007, 1.419, -6.021], [2.007, 2.838, -4.014], [0.0, 9.934, -4.014], [2.007, 8.514, -4.014], [0.0, 4.257, -4.014], [6.021, 2.838, -4.014], [4.014, 9.934, -4.014], [6.021, 8.514, -4.014], [4.014, 4.257, -4.014], [4.014, 5.676, -2.007], [2.007, 1.419, -2.007], [4.014, 0.0, -2.007], [2.007, 7.095, -2.007], [8.028, 5.676, -2.007], [6.021, 1.419, -2.007], [8.028, 0.0, -2.007], [6.021, 7.095, -2.007], [6.021, 8.514, 0.0], [4.014, 4.257, 0.0], [6.021, 2.838, 0.0], [4.014, 9.934, 0.0], [2.007, 8.514, 0.0], [0.0, 4.257, 0.0], [2.007, 2.838, 0.0], [0.0, 9.934, 0.0], [0.0, 0.0, 2.007], [6.021, 7.095, 2.007], [0.0, 5.676, 2.007], [6.021, 1.419, 2.007], [4.014, 0.0, 2.007], [2.007, 7.095, 2.007], [4.014, 5.676, 2.007], [2.007, 1.419, 2.007], [2.007, 2.838, 4.014], [0.0, 9.934, 4.014], [2.007, 8.514, 4.014], [0.0, 4.257, 4.014], [6.021, 2.838, 4.014], [4.014, 9.934, 4.014], [6.021, 8.514, 4.014], [4.014, 4.257, 4.014], [4.014, 5.676, 6.021], [2.007, 1.419, 6.021], [4.014, 0.0, 6.021], [2.007, 7.095, 6.021], [0.0, 5.676, 6.021], [6.021, 1.419, 6.021], [0.0, 0.0, 6.021], [6.021, 7.095, 6.021], [-0.002, 9.922, 8.023], [4.012, 9.922, 8.023], [4.002, 4.248, 8.023], [8.016, 4.248, 8.023], [2.0, 2.84, 8.028], [6.014, 2.84, 8.028], [2.0, 8.51, 8.035], [6.014, 8.51, 8.035], [0.028, 11.365, 10.011], [4.042, 11.365, 10.011], [3.961, 5.679, 10.02], [7.975, 5.679, 10.02], [6.055, 1.392, 10.005], [2.042, 1.392, 10.005], [5.962, 7.057, 10.013], [1.948, 7.057, 10.013], [7.913, 9.859, 11.94], [3.899, 9.859, 11.94], [0.075, 4.178, 11.965], [4.089, 4.178, 11.965], [1.898, 8.398, 12.052], [5.912, 8.398, 12.052], [6.089, 2.697, 12.063], [2.075, 2.697, 12.063], [0.932, 5.131, 14.023], [4.945, 5.131, 14.023], [6.986, 10.782, 14.033], [2.972, 10.782, 14.033], [0.955, 9.644, 14.107], [4.969, 9.644, 14.107], [0.981, 0.602, 14.102], [4.994, 0.602, 14.102], [6.98, 3.98, 14.109], [2.966, 3.98, 14.109], [2.94, 6.299, 14.103], [6.954, 6.299, 14.103], [6.973, 1.679, 14.169], [2.959, 1.679, 14.169], [0.99, 7.376, 14.164], [5.004, 7.376, 14.164], [4.998, 2.79, 14.222], [0.985, 2.79, 14.222], [6.962, 8.471, 14.226], [2.948, 8.471, 14.226], [6.294, 5.104, 15.879], [2.28, 5.104, 15.879], [0.265, 10.794, 15.882], [4.279, 10.794, 15.882], [0.254, 6.239, 15.902], [4.268, 6.239, 15.902], [6.299, 9.658, 15.915], [2.285, 9.658, 15.915], [0.28, 3.968, 15.898], [4.294, 3.968, 15.898], [4.286, 8.507, 15.926], [0.272, 8.507, 15.926], [2.273, 0.58, 15.923], [6.287, 0.58, 15.923], [0.29, 1.695, 15.96], [4.304, 1.695, 15.96], [6.314, 2.818, 15.963], [2.3, 2.818, 15.963], [6.275, 7.365, 15.97], [2.261, 7.365, 15.97], [6.984, 3.971, 17.699], [2.971, 3.971, 17.699], [0.96, 5.109, 17.683], [6.975, 6.237, 17.704], [4.974, 5.108, 17.683], [2.961, 6.237, 17.704], [0.95, 7.372, 17.722], [6.975, 8.508, 17.718], [4.963, 7.372, 17.722], [2.961, 8.508, 17.718], [0.954, 9.644, 17.695], [6.981, 10.782, 17.691], [4.968, 9.644, 17.695], [2.967, 10.782, 17.691], [0.966, 0.567, 17.71], [6.982, 1.696, 17.73], [4.98, 0.567, 17.71], [2.968, 1.696, 17.73], [0.965, 2.825, 17.72], [4.978, 2.825, 17.72], [6.294, 5.104, 19.488], [2.28, 5.104, 19.488], [0.274, 6.238, 19.488], [6.293, 7.374, 19.505], [4.288, 6.238, 19.488], [2.279, 7.374, 19.505], [0.274, 8.509, 19.502], [6.297, 9.644, 19.5], [4.288, 8.509, 19.502], [2.284, 9.644, 19.5], [0.276, 10.779, 19.487], [6.296, 0.565, 19.494], [4.29, 10.779, 19.487], [2.282, 0.565, 19.494], [0.281, 1.697, 19.508], [6.299, 2.829, 19.508], [4.295, 1.697, 19.508], [2.286, 2.829, 19.508], [0.275, 3.968, 19.493], [4.289, 3.968, 19.493], [6.982, 3.966, 21.294], [2.968, 3.966, 21.294], [0.957, 5.106, 21.279], [6.975, 6.239, 21.275], [4.971, 5.106, 21.279], [2.961, 6.239, 21.275], [0.958, 7.371, 21.286], [6.978, 8.508, 21.296], [4.972, 7.371, 21.286], [2.964, 8.508, 21.296], [0.959, 9.642, 21.29], [6.984, 10.778, 21.284], [4.972, 9.642, 21.29], [2.97, 10.778, 21.284], [0.962, 0.562, 21.277], [6.979, 1.696, 21.291], [4.976, 0.562, 21.277], [2.965, 1.696, 21.291], [0.962, 2.829, 21.293], [4.976, 2.829, 21.293], [6.291, 5.108, 23.07], [2.277, 5.108, 23.07], [0.274, 6.237, 23.054], [6.291, 7.368, 23.069], [4.287, 6.237, 23.054], [2.277, 7.368, 23.069], [0.272, 8.512, 23.088], [6.296, 9.647, 23.101], [4.286, 8.512, 23.088], [2.282, 9.647, 23.101], [0.28, 10.777, 23.072], [6.306, 0.563, 23.06], [4.294, 10.777, 23.072], [2.292, 0.563, 23.06], [0.283, 1.696, 23.072], [6.302, 2.83, 23.092], [4.296, 1.696, 23.072], [2.288, 2.83, 23.092], [0.276, 3.969, 23.093], [4.289, 3.969, 23.093]]}}, {"contact_face": "(10-11)", "contact_strains_percent": [0.3, -1.3], "area_angstrom2": 45.6, "formula": "Al25As26Be80", "electron_barrier_eV": 0.81, "hole_barrier_eV": 1.18, "interface_energy_J_per_m2": 1.78, "rough_electron_barriers_at_the_semiconductors_upper_and_lower_faces_from_the_field_in_its_middle_eV": [0.49, 1.12], "k_mesh": [4, 4, 1], "largest_force_eV_per_angstrom": 0.054, "relaxation_settled": true, "thickest_mixed_layer_angstrom": 0.2, "contact_atoms": 80, "contact_atoms_over_3.6_angstrom_from_the_semiconductors": 58, "structure_from_the_learned_potential": {"lattice_angstrom": [[4.014, 5.676, 0.0], [-4.014, 5.676, 0.0], [2.478, 1.529, 40.008]], "species": ["Be", "Be", "Be", "Be", "Be", "Be", "Be", "Be", "Be", "Be", "Be", "Be", "Be", "Be", "Be", "Be", "Be", "Be", "Be", "Al", "As", "Be", "As", "As", "As", "Al", "Al", "Al", "Al", "As", "As", "Al", "As", "Al", "As", "Al", "As", "Al", "As", "Al", "As", "Al", "As", "Al", "As", "Al", "As", "Al", "As", "Al", "As", "Al", "As", "Al", "As", "Al", "As", "Al", "As", "As", "As", "Al", "Al", "Al", "Al", "As", "As", "As", "Al", "Al", "As", "Be", "Be", "Be", "Be", "Be", "Be", "Be", "Be", "Be", "Be", "Be", "Be", "Be", "Be", "Be", "Be", "Be", "Be", "Be", "Be", "Be", "Be", "Be", "Be", "Be", "Be", "Be", "Be", "Be", "Be", "Be", "Be", "Be", "Be", "Be", "Be", "Be", "Be", "Be", "Be", "Be", "Be", "Be", "Be", "Be", "Be", "Be", "Be", "Be", "Be", "Be", "Be", "Be", "Be", "Be", "Be", "Be", "Be", "Be", "Be"], "cartesian_positions_angstrom": [[-1.842, 7.426, -15.793], [2.175, 6.307, -15.728], [-1.864, 2.88, -15.679], [2.194, 3.998, -15.662], [-1.833, 5.14, -15.654], [0.322, 9.715, -15.437], [0.302, 2.897, -15.412], [-3.681, 6.289, -15.405], [0.341, 5.182, -15.402], [0.311, 7.418, -15.408], [-0.913, 1.725, -14.047], [-0.937, 6.309, -13.992], [-0.886, 4.053, -13.959], [3.119, 5.165, -13.952], [-0.867, 8.536, -13.9], [-2.701, 7.451, -13.825], [1.282, 6.408, -13.74], [1.254, 3.994, -13.702], [-2.818, 5.223, -13.673], [2.012, 8.285, -12.091], [0.028, 9.827, -12.008], [-2.002, 8.506, -11.903], [0.064, 4.144, -11.849], [-2.014, 7.152, -10.131], [2.021, 7.061, -9.978], [0.032, 11.356, -10.024], [-0.032, 5.751, -9.983], [-2.014, 8.496, -8.057], [2.02, 8.527, -8.006], [0.004, 9.921, -8.035], [0.004, 4.263, -8.025], [0.0, 0.0, -6.021], [-2.007, 7.095, -6.021], [0.0, 5.676, -6.021], [2.007, 7.095, -6.021], [2.007, 2.838, -4.014], [0.0, 9.934, -4.014], [2.007, 8.514, -4.014], [0.0, 4.257, -4.014], [0.0, 0.0, -2.007], [-2.007, 7.095, -2.007], [0.0, 5.676, -2.007], [2.007, 7.095, -2.007], [-2.007, 8.514, 0.0], [0.0, 9.934, 0.0], [-2.007, 2.838, 0.0], [0.0, 4.257, 0.0], [0.0, 0.0, 2.007], [-2.007, 7.095, 2.007], [0.0, 5.676, 2.007], [2.007, 7.095, 2.007], [2.007, 2.838, 4.014], [0.0, 9.934, 4.014], [-2.007, 2.838, 4.014], [0.0, 4.257, 4.014], [0.0, 0.0, 6.021], [-2.007, 7.095, 6.021], [0.0, 5.676, 6.021], [2.007, 7.095, 6.021], [0.015, 9.926, 8.025], [-0.013, 4.244, 8.046], [-2.0, 8.531, 8.011], [2.001, 8.498, 8.018], [0.036, 11.37, 9.996], [-0.052, 5.677, 10.028], [2.008, 7.013, 10.008], [-2.016, 7.13, 10.043], [0.118, 9.909, 11.956], [2.022, 8.34, 12.031], [-1.94, 8.49, 12.084], [0.011, 4.308, 12.122], [-0.865, 5.577, 13.905], [-0.905, 10.122, 13.97], [3.08, 6.706, 14.016], [-0.881, 3.268, 14.035], [-0.914, 7.805, 14.138], [-2.795, 4.447, 14.15], [-2.707, 6.746, 14.264], [1.299, 5.552, 14.279], [1.308, 7.79, 14.336], [1.332, 3.26, 14.396], [0.032, 11.251, 15.652], [0.034, 6.666, 15.671], [0.031, 8.972, 15.673], [0.024, 2.144, 15.68], [0.043, 4.425, 15.709], [-1.82, 5.551, 15.952], [2.202, 4.422, 16.012], [-1.821, 3.292, 16.011], [2.197, 6.714, 16.036], [-1.816, 7.796, 16.074], [0.944, 3.283, 17.419], [-3.072, 6.671, 17.416], [0.939, 10.099, 17.406], [0.941, 7.834, 17.417], [0.948, 5.558, 17.418], [-0.901, 8.961, 17.728], [-0.902, 6.678, 17.728], [-0.903, 4.421, 17.708], [-0.904, 2.153, 17.736], [3.114, 5.556, 17.711], [-2.143, 7.821, 19.136], [-2.14, 5.551, 19.137], [-2.14, 3.286, 19.138], [1.872, 6.688, 19.141], [1.876, 4.419, 19.132], [0.025, 7.823, 19.435], [0.026, 5.552, 19.428], [0.027, 3.283, 19.434], [0.024, 1.009, 19.431], [0.026, 10.096, 19.429], [-1.207, 6.686, 20.856], [-1.21, 4.416, 20.856], [-1.207, 2.146, 20.853], [2.805, 5.551, 20.861], [-1.212, 8.958, 20.849], [0.958, 6.683, 21.154], [0.959, 4.419, 21.147], [0.958, 2.143, 21.156], [-3.062, 5.555, 21.143], [0.956, 8.955, 21.155], [-0.277, 5.546, 22.584], [-0.281, 3.287, 22.556], [-0.282, 1.014, 22.587], [-0.278, 10.099, 22.568], [-0.29, 7.802, 22.557], [1.885, 5.546, 22.871], [1.889, 3.288, 22.876], [-2.134, 6.679, 22.864], [-2.121, 4.422, 22.872], [1.882, 7.814, 22.878]]}, "structure_relaxed_in_r2scan": {"lattice_angstrom": [[4.014, 5.676, 0.0], [-4.014, 5.676, 0.0], [2.468, 1.536, 39.996]], "species": ["Be", "Be", "Be", "Be", "Be", "Be", "Be", "Be", "Be", "Be", "Be", "Be", "Be", "Be", "Be", "Be", "Be", "Be", "Be", "Al", "As", "Be", "As", "As", "As", "Al", "Al", "Al", "Al", "As", "As", "Al", "As", "Al", "As", "Al", "As", "Al", "As", "Al", "As", "Al", "As", "Al", "As", "Al", "As", "Al", "As", "Al", "As", "Al", "As", "Al", "As", "Al", "As", "Al", "As", "As", "As", "Al", "Al", "Al", "Al", "As", "As", "As", "Al", "Al", "As", "Be", "Be", "Be", "Be", "Be", "Be", "Be", "Be", "Be", "Be", "Be", "Be", "Be", "Be", "Be", "Be", "Be", "Be", "Be", "Be", "Be", "Be", "Be", "Be", "Be", "Be", "Be", "Be", "Be", "Be", "Be", "Be", "Be", "Be", "Be", "Be", "Be", "Be", "Be", "Be", "Be", "Be", "Be", "Be", "Be", "Be", "Be", "Be", "Be", "Be", "Be", "Be", "Be", "Be", "Be", "Be", "Be", "Be", "Be", "Be"], "cartesian_positions_angstrom": [[-1.858, 7.418, -15.775], [2.165, 6.312, -15.722], [-1.877, 2.866, -15.661], [2.19, 4.011, -15.671], [-1.842, 5.13, -15.65], [0.308, 9.714, -15.418], [0.302, 2.899, -15.378], [-3.684, 6.276, -15.374], [0.325, 5.17, -15.403], [0.302, 7.413, -15.365], [-0.93, 1.709, -14.036], [-0.972, 6.309, -13.988], [-0.899, 4.037, -13.949], [3.095, 5.157, -13.948], [-0.93, 8.536, -13.943], [-2.722, 7.452, -13.808], [1.279, 6.366, -13.724], [1.252, 3.984, -13.725], [-2.824, 5.243, -13.662], [2.016, 8.295, -12.089], [0.042, 9.814, -11.99], [-1.981, 8.513, -11.926], [0.098, 4.141, -11.838], [-1.999, 7.163, -10.115], [2.045, 7.062, -9.967], [0.058, 11.358, -10.022], [-0.017, 5.762, -9.991], [-2.006, 8.501, -8.063], [2.027, 8.528, -8.014], [0.011, 9.925, -8.025], [0.009, 4.27, -8.026], [0.0, 0.0, -6.021], [-2.007, 7.095, -6.021], [0.0, 5.676, -6.021], [2.007, 7.095, -6.021], [2.007, 2.838, -4.014], [0.0, 9.934, -4.014], [2.007, 8.514, -4.014], [0.0, 4.257, -4.014], [0.0, 0.0, -2.007], [-2.007, 7.095, -2.007], [0.0, 5.676, -2.007], [2.007, 7.095, -2.007], [-2.007, 8.514, 0.0], [0.0, 9.934, 0.0], [-2.007, 2.838, 0.0], [0.0, 4.257, 0.0], [0.0, 0.0, 2.007], [-2.007, 7.095, 2.007], [0.0, 5.676, 2.007], [2.007, 7.095, 2.007], [2.007, 2.838, 4.014], [0.0, 9.934, 4.014], [-2.007, 2.838, 4.014], [0.0, 4.257, 4.014], [0.0, 0.0, 6.021], [-2.007, 7.095, 6.021], [0.0, 5.676, 6.021], [2.007, 7.095, 6.021], [0.025, 9.931, 8.019], [-0.003, 4.249, 8.04], [-1.991, 8.531, 8.023], [2.014, 8.498, 8.032], [0.06, 11.372, 9.997], [-0.026, 5.685, 10.033], [2.031, 7.014, 9.996], [-1.992, 7.134, 10.031], [0.162, 9.898, 11.928], [2.047, 8.337, 12.038], [-1.901, 8.52, 12.076], [0.031, 4.27, 12.082], [-0.88, 5.56, 13.93], [-0.906, 10.126, 13.947], [3.086, 6.722, 14.041], [-0.897, 3.281, 14.066], [-0.907, 7.798, 14.119], [-2.795, 4.442, 14.146], [-2.709, 6.742, 14.26], [1.301, 5.558, 14.259], [1.301, 7.8, 14.331], [1.329, 3.26, 14.364], [0.018, 11.245, 15.645], [0.024, 6.665, 15.666], [0.018, 8.974, 15.651], [0.02, 2.148, 15.685], [0.031, 4.433, 15.703], [-1.824, 5.546, 15.972], [2.187, 4.419, 16.017], [-1.827, 3.289, 16.021], [2.195, 6.731, 16.026], [-1.816, 7.794, 16.053], [0.941, 3.281, 17.419], [-3.07, 6.68, 17.416], [0.937, 10.098, 17.394], [0.941, 7.834, 17.413], [0.946, 5.56, 17.416], [-0.904, 8.957, 17.718], [-0.91, 6.69, 17.72], [-0.912, 4.416, 17.702], [-0.912, 2.15, 17.729], [3.112, 5.559, 17.713], [-2.143, 7.819, 19.156], [-2.145, 5.554, 19.129], [-2.145, 3.284, 19.147], [1.869, 6.694, 19.152], [1.873, 4.416, 19.13], [0.02, 7.822, 19.427], [0.022, 5.553, 19.427], [0.023, 3.283, 19.419], [0.022, 1.013, 19.426], [0.024, 10.092, 19.411], [-1.216, 6.691, 20.855], [-1.209, 4.419, 20.858], [-1.212, 2.141, 20.868], [2.798, 5.553, 20.848], [-1.216, 8.953, 20.86], [0.947, 6.678, 21.146], [0.945, 4.419, 21.144], [0.951, 2.148, 21.15], [-3.063, 5.557, 21.14], [0.951, 8.956, 21.149], [-0.29, 5.539, 22.568], [-0.291, 3.288, 22.56], [-0.289, 1.025, 22.585], [-0.285, 10.1, 22.566], [-0.296, 7.798, 22.56], [1.87, 5.554, 22.867], [1.88, 3.288, 22.885], [-2.147, 6.683, 22.868], [-2.145, 4.427, 22.876], [1.867, 7.809, 22.889]]}}, {"contact_face": "(0001)", "contact_strains_percent": [1.3, -3.5], "area_angstrom2": 91.1, "formula": "Al52As52Be188", "electron_barrier_eV": 0.43, "hole_barrier_eV": 1.56, "interface_energy_J_per_m2": 1.77, "k_mesh": [4, 4, 1], "largest_force_eV_per_angstrom": 0.033, "relaxation_settled": true, "thickest_mixed_layer_angstrom": 0.0, "contact_atoms": 188, "contact_atoms_over_3.6_angstrom_from_the_semiconductors": 147, "structure_from_the_learned_potential": {"lattice_angstrom": [[8.028, 5.676, 0.0], [-8.028, 5.676, 0.0], [-3.458, -1.903, 42.536]], "species": ["Be", "Be", "Be", "Be", "Be", "Be", "Be", "Be", "Be", "Be", "Be", "Be", "Be", "Be", "Be", "Be", "Be", "Be", "Be", "Be", "Be", "Be", "Be", "Be", "Be", "Be", "Be", "Be", "Be", "Be", "Be", "Be", "Be", "Be", "Be", "Be", "Be", "Be", "Be", "Be", "Be", "Be", "Al", "Al", "Al", "As", "As", "Al", "As", "As", "As", "As", "As", "As", "Al", "Al", "Al", "Al", "Al", "Al", "Al", "Al", "As", "As", "As", "As", "Al", "As", "Al", "As", "Al", "As", "Al", "As", "Al", "As", "Al", "As", "Al", "As", "Al", "As", "Al", "As", "Al", "As", "Al", "As", "Al", "As", "Al", "As", "Al", "As", "Al", "As", "Al", "As", "Al", "As", "Al", "As", "Al", "As", "Al", "As", "Al", "As", "Al", "As", "Al", "As", "Al", "As", "Al", "As", "Al", "As", "Al", "As", "Al", "As", "As", "As", "As", "As", "Al", "Al", "Al", "Al", "Al", "Al", "Al", "Al", "As", "As", "As", "As", "As", "As", "As", "As", "Al", "Al", "Al", "Al", "Be", "Be", "Be", "Be", "Be", "Be", "Be", "Be", "Be", "Be", "Be", "Be", "Be", "Be", "Be", "Be", "Be", "Be", "Be", "Be", "Be", "Be", "Be", "Be", "Be", "Be", "Be", "Be", "Be", "Be", "Be", "Be", "Be", "Be", "Be", "Be", "Be", "Be", "Be", "Be", "Be", "Be", "Be", "Be", "Be", "Be", "Be", "Be", "Be", "Be", "Be", "Be", "Be", "Be", "Be", "Be", "Be", "Be", "Be", "Be", "Be", "Be", "Be", "Be", "Be", "Be", "Be", "Be", "Be", "Be", "Be", "Be", "Be", "Be", "Be", "Be", "Be", "Be", "Be", "Be", "Be", "Be", "Be", "Be", "Be", "Be", "Be", "Be", "Be", "Be", "Be", "Be", "Be", "Be", "Be", "Be", "Be", "Be", "Be", "Be", "Be", "Be", "Be", "Be", "Be", "Be", "Be", "Be", "Be", "Be", "Be", "Be", "Be", "Be", "Be", "Be", "Be", "Be", "Be", "Be", "Be", "Be", "Be", "Be", "Be", "Be", "Be", "Be", "Be", "Be", "Be", "Be", "Be", "Be", "Be", "Be", "Be", "Be", "Be", "Be", "Be", "Be", "Be", "Be", "Be", "Be"], "cartesian_positions_angstrom": [[2.021, 7.924, -15.997], [-2.58, 7.919, -15.978], [-1.407, 2.243, -15.976], [-4.872, 7.918, -15.956], [0.885, 2.242, -15.956], [-0.286, 7.94, -15.948], [4.327, 7.94, -15.947], [-1.439, 9.833, -15.936], [2.021, 4.164, -15.934], [4.295, 4.158, -15.933], [-0.254, 4.158, -15.933], [5.451, 6.045, -15.937], [-2.546, 4.158, -15.935], [-1.41, 6.046, -15.938], [-4.832, 4.142, -15.93], [0.845, 9.82, -15.929], [0.876, 6.05, -15.929], [3.166, 6.05, -15.926], [-3.713, 6.027, -15.91], [7.754, 6.027, -15.908], [-6.007, 6.005, -15.89], [2.019, 9.217, -14.293], [-2.6, 9.226, -14.204], [-1.39, 3.55, -14.198], [-1.462, 7.344, -14.174], [5.501, 7.344, -14.174], [2.019, 1.642, -14.158], [3.143, 7.368, -14.168], [0.897, 7.369, -14.168], [-3.72, 7.325, -14.164], [-0.268, 1.649, -14.163], [2.019, 5.494, -14.158], [0.919, 3.548, -14.117], [-2.546, 5.476, -14.127], [6.584, 5.476, -14.125], [3.117, 3.548, -14.115], [-3.62, 3.544, -14.082], [-0.368, 9.22, -14.081], [-0.261, 5.492, -14.022], [4.298, 5.492, -14.019], [-4.821, 5.432, -13.955], [-7.197, 5.433, -13.949], [2.015, 2.767, -12.055], [-1.825, 8.45, -12.045], [-2.172, 2.77, -12.044], [-0.102, 4.203, -12.06], [4.135, 4.204, -12.057], [2.014, 8.346, -11.999], [0.16, 9.966, -11.925], [-4.153, 4.286, -11.927], [-1.965, 7.085, -10.039], [5.991, 7.084, -10.037], [2.013, 6.986, -10.009], [-6.014, 7.14, -10.011], [-0.009, 5.641, -10.027], [4.033, 5.64, -10.025], [0.006, 11.429, -9.997], [-4.007, 5.753, -10.0], [2.01, 8.504, -8.031], [-1.981, 8.514, -8.014], [-2.026, 2.837, -8.014], [2.01, 2.861, -7.992], [0.014, 9.938, -8.049], [-4.02, 4.263, -8.05], [-0.014, 4.235, -8.033], [4.034, 4.234, -8.032], [-4.014, 5.676, -6.021], [2.007, 7.095, -6.021], [0.0, 0.0, -6.021], [-2.007, 7.095, -6.021], [0.0, 5.676, -6.021], [-2.007, 1.419, -6.021], [4.014, 5.676, -6.021], [2.007, 1.419, -6.021], [-2.007, 8.514, -4.014], [-4.014, 4.257, -4.014], [2.007, 2.838, -4.014], [0.0, 9.934, -4.014], [2.007, 8.514, -4.014], [0.0, 4.257, -4.014], [-2.007, 2.838, -4.014], [4.014, 4.257, -4.014], [0.0, 0.0, -2.007], [-2.007, 7.095, -2.007], [4.014, 5.676, -2.007], [2.007, 1.419, -2.007], [-4.014, 5.676, -2.007], [2.007, 7.095, -2.007], [0.0, 5.676, -2.007], [-2.007, 1.419, -2.007], [2.007, 2.838, 0.0], [0.0, 9.934, 0.0], [-2.007, 2.838, 0.0], [4.014, 4.257, 0.0], [-2.007, 8.514, 0.0], [-4.014, 4.257, 0.0], [2.007, 8.514, 0.0], [0.0, 4.257, 0.0], [4.014, 5.676, 2.007], [2.007, 1.419, 2.007], [0.0, 5.676, 2.007], [-2.007, 1.419, 2.007], [0.0, 0.0, 2.007], [-2.007, 7.095, 2.007], [-4.014, 5.676, 2.007], [2.007, 7.095, 2.007], [-2.007, 2.838, 4.014], [4.014, 4.257, 4.014], [2.007, 8.514, 4.014], [0.0, 4.257, 4.014], [2.007, 2.838, 4.014], [0.0, 9.934, 4.014], [-2.007, 8.514, 4.014], [-4.014, 4.257, 4.014], [0.0, 5.676, 6.021], [-2.007, 1.419, 6.021], [-4.014, 5.676, 6.021], [2.007, 7.095, 6.021], [4.014, 5.676, 6.021], [2.007, 1.419, 6.021], [0.0, 0.0, 6.021], [-2.007, 7.095, 6.021], [4.025, 4.232, 8.026], [-0.018, 4.234, 8.028], [0.003, 9.94, 8.055], [-4.022, 4.265, 8.056], [2.003, 2.858, 7.987], [-1.991, 8.512, 8.014], [-2.029, 2.836, 8.015], [2.004, 8.508, 8.033], [4.004, 5.662, 9.999], [-0.002, 5.663, 10.002], [0.001, 11.408, 10.023], [-4.024, 5.734, 10.024], [-6.026, 7.126, 9.999], [2.002, 7.023, 10.017], [5.985, 7.076, 10.036], [-1.98, 7.078, 10.036], [-4.229, 4.28, 11.98], [0.207, 9.954, 11.979], [4.121, 4.219, 12.024], [-0.123, 4.218, 12.028], [2.0, 2.778, 12.016], [-2.199, 2.784, 12.024], [-1.832, 8.464, 12.026], [2.003, 8.276, 12.103], [-7.23, 5.48, 13.912], [-4.819, 5.478, 13.915], [4.284, 5.507, 13.984], [-0.276, 5.508, 13.988], [-0.457, 9.215, 14.031], [-3.565, 3.54, 14.033], [6.568, 5.488, 14.06], [-2.561, 5.489, 14.062], [3.104, 3.565, 14.061], [0.903, 3.565, 14.065], [2.003, 5.552, 14.088], [-0.296, 1.664, 14.1], [-3.718, 7.342, 14.1], [2.005, 1.656, 14.099], [5.493, 7.346, 14.131], [-1.484, 7.346, 14.133], [0.865, 7.402, 14.136], [3.144, 7.401, 14.137], [-1.386, 3.561, 14.154], [-2.632, 9.237, 14.163], [-6.025, 5.972, 15.77], [-4.887, 4.118, 15.811], [0.866, 9.796, 15.812], [7.741, 6.017, 15.834], [-3.733, 6.018, 15.833], [3.151, 6.06, 15.863], [0.859, 6.061, 15.864], [-0.288, 7.958, 15.875], [4.297, 7.957, 15.875], [2.005, 4.164, 15.871], [5.432, 6.051, 15.881], [-2.562, 4.169, 15.875], [-1.422, 6.052, 15.88], [-1.455, 9.844, 15.878], [0.864, 2.241, 15.886], [-0.263, 4.163, 15.887], [4.272, 4.163, 15.888], [-4.884, 7.917, 15.886], [-1.428, 2.252, 15.922], [-2.591, 7.929, 15.924], [2.004, 7.924, 15.936], [-3.727, 3.57, 17.65], [-4.875, 5.447, 17.638], [-7.173, 5.447, 17.638], [-0.289, 1.661, 17.674], [-1.427, 3.567, 17.672], [-2.58, 5.463, 17.66], [-3.73, 7.338, 17.675], [2.003, 1.648, 17.684], [0.863, 3.548, 17.658], [-0.283, 5.458, 17.665], [-1.436, 7.354, 17.694], [3.145, 3.548, 17.658], [2.004, 5.461, 17.662], [0.855, 7.35, 17.692], [-0.293, 9.246, 17.652], [-2.593, 9.243, 17.674], [4.29, 5.458, 17.665], [3.153, 7.35, 17.69], [2.003, 9.242, 17.624], [6.587, 5.462, 17.661], [5.444, 7.354, 17.694], [4.301, 7.931, 19.456], [-4.876, 4.14, 19.436], [0.858, 9.816, 19.438], [7.74, 6.032, 19.443], [-1.431, 2.251, 19.464], [-2.58, 4.143, 19.445], [-3.731, 6.032, 19.443], [-6.024, 6.03, 19.433], [0.859, 2.25, 19.455], [-0.284, 4.144, 19.452], [-1.434, 6.036, 19.451], [-4.878, 7.926, 19.456], [2.005, 4.141, 19.446], [0.86, 6.039, 19.452], [-0.291, 7.93, 19.457], [-2.588, 7.927, 19.465], [4.293, 4.143, 19.453], [3.15, 6.039, 19.451], [2.005, 7.93, 19.464], [-1.438, 9.818, 19.448], [5.444, 6.036, 19.453], [-3.73, 3.559, 21.232], [-4.879, 5.449, 21.224], [-7.171, 5.448, 21.227], [-0.29, 1.664, 21.239], [-1.436, 3.559, 21.237], [-2.584, 5.451, 21.23], [-3.732, 7.341, 21.24], [2.002, 1.664, 21.236], [0.857, 3.556, 21.236], [-0.289, 5.45, 21.233], [-1.437, 7.343, 21.239], [3.149, 3.556, 21.236], [2.004, 5.45, 21.231], [0.857, 7.343, 21.243], [-0.29, 9.234, 21.236], [-2.584, 9.234, 21.241], [4.297, 5.449, 21.235], [3.152, 7.343, 21.24], [2.004, 9.235, 21.231], [6.591, 5.448, 21.23], [5.444, 7.342, 21.242], [4.302, 7.924, 23.022], [-4.876, 4.138, 23.016], [0.857, 9.813, 23.02], [7.738, 6.03, 23.011], [-1.435, 2.246, 23.027], [-2.582, 4.141, 23.018], [-3.732, 6.032, 23.014], [-6.028, 6.03, 23.004], [0.854, 2.247, 23.022], [-0.289, 4.141, 23.02], [-1.436, 6.032, 23.004], [-4.88, 7.921, 23.023], [2.004, 4.138, 23.019], [0.86, 6.033, 23.017], [-0.287, 7.921, 23.025], [-2.587, 7.92, 23.026], [4.298, 4.137, 23.024], [3.155, 6.032, 23.009], [2.007, 7.922, 23.025], [-1.436, 9.81, 23.029], [5.445, 6.031, 23.014], [-3.727, 3.559, 24.812], [-4.885, 5.447, 24.777], [-7.177, 5.44, 24.794], [-0.294, 1.656, 24.816], [-1.437, 3.56, 24.806], [-2.587, 5.451, 24.787], [-3.738, 7.339, 24.82], [1.994, 1.663, 24.804], [0.852, 3.558, 24.814], [-0.288, 5.451, 24.789], [-1.438, 7.345, 24.799], [3.148, 3.558, 24.81], [2.01, 5.447, 24.779], [0.864, 7.339, 24.821], [-0.288, 9.23, 24.827], [-2.587, 9.23, 24.83], [4.301, 5.44, 24.796], [3.158, 7.34, 24.805], [2.005, 9.234, 24.809], [6.59, 5.437, 24.778], [5.447, 7.333, 24.817]]}, "structure_relaxed_in_r2scan": {"lattice_angstrom": [[8.028, 5.676, 0.0], [-8.028, 5.676, 0.0], [-3.452, -1.888, 42.476]], "species": ["Be", "Be", "Be", "Be", "Be", "Be", "Be", "Be", "Be", "Be", "Be", "Be", "Be", "Be", "Be", "Be", "Be", "Be", "Be", "Be", "Be", "Be", "Be", "Be", "Be", "Be", "Be", "Be", "Be", "Be", "Be", "Be", "Be", "Be", "Be", "Be", "Be", "Be", "Be", "Be", "Be", "Be", "Al", "Al", "Al", "As", "As", "Al", "As", "As", "As", "As", "As", "As", "Al", "Al", "Al", "Al", "Al", "Al", "Al", "Al", "As", "As", "As", "As", "Al", "As", "Al", "As", "Al", "As", "Al", "As", "Al", "As", "Al", "As", "Al", "As", "Al", "As", "Al", "As", "Al", "As", "Al", "As", "Al", "As", "Al", "As", "Al", "As", "Al", "As", "Al", "As", "Al", "As", "Al", "As", "Al", "As", "Al", "As", "Al", "As", "Al", "As", "Al", "As", "Al", "As", "Al", "As", "Al", "As", "Al", "As", "Al", "As", "As", "As", "As", "As", "Al", "Al", "Al", "Al", "Al", "Al", "Al", "Al", "As", "As", "As", "As", "As", "As", "As", "As", "Al", "Al", "Al", "Al", "Be", "Be", "Be", "Be", "Be", "Be", "Be", "Be", "Be", "Be", "Be", "Be", "Be", "Be", "Be", "Be", "Be", "Be", "Be", "Be", "Be", "Be", "Be", "Be", "Be", "Be", "Be", "Be", "Be", "Be", "Be", "Be", "Be", "Be", "Be", "Be", "Be", "Be", "Be", "Be", "Be", "Be", "Be", "Be", "Be", "Be", "Be", "Be", "Be", "Be", "Be", "Be", "Be", "Be", "Be", "Be", "Be", "Be", "Be", "Be", "Be", "Be", "Be", "Be", "Be", "Be", "Be", "Be", "Be", "Be", "Be", "Be", "Be", "Be", "Be", "Be", "Be", "Be", "Be", "Be", "Be", "Be", "Be", "Be", "Be", "Be", "Be", "Be", "Be", "Be", "Be", "Be", "Be", "Be", "Be", "Be", "Be", "Be", "Be", "Be", "Be", "Be", "Be", "Be", "Be", "Be", "Be", "Be", "Be", "Be", "Be", "Be", "Be", "Be", "Be", "Be", "Be", "Be", "Be", "Be", "Be", "Be", "Be", "Be", "Be", "Be", "Be", "Be", "Be", "Be", "Be", "Be", "Be", "Be", "Be", "Be", "Be", "Be", "Be", "Be", "Be", "Be", "Be", "Be", "Be", "Be"], "cartesian_positions_angstrom": [[2.016, 7.912, -15.961], [-2.585, 7.911, -15.946], [-1.413, 2.236, -15.944], [-4.882, 7.907, -15.938], [0.881, 2.231, -15.936], [-0.293, 7.926, -15.938], [4.318, 7.926, -15.935], [-1.449, 9.826, -15.915], [2.015, 4.162, -15.923], [4.287, 4.143, -15.912], [-0.259, 4.145, -15.911], [5.446, 6.034, -15.901], [-2.547, 4.148, -15.914], [-1.414, 6.037, -15.9], [-4.836, 4.126, -15.907], [0.837, 9.8, -15.906], [0.87, 6.041, -15.899], [3.161, 6.04, -15.898], [-3.717, 6.02, -15.886], [7.746, 6.019, -15.882], [-6.014, 5.991, -15.861], [2.016, 9.224, -14.288], [-2.597, 9.226, -14.192], [-1.399, 3.549, -14.198], [-1.457, 7.338, -14.142], [5.488, 7.337, -14.143], [2.014, 1.632, -14.133], [3.151, 7.356, -14.135], [0.877, 7.359, -14.137], [-3.734, 7.316, -14.158], [-0.265, 1.639, -14.152], [2.014, 5.492, -14.144], [0.919, 3.544, -14.132], [-2.557, 5.479, -14.107], [6.587, 5.476, -14.103], [3.111, 3.542, -14.135], [-3.637, 3.536, -14.104], [-0.36, 9.21, -14.105], [-0.259, 5.504, -13.993], [4.289, 5.502, -13.991], [-4.827, 5.442, -13.952], [-7.197, 5.441, -13.953], [2.015, 2.783, -12.086], [-1.802, 8.451, -12.064], [-2.192, 2.775, -12.066], [-0.117, 4.173, -12.03], [4.15, 4.168, -12.03], [2.01, 8.354, -12.009], [0.161, 9.962, -11.896], [-4.16, 4.283, -11.901], [-1.962, 7.102, -10.031], [5.986, 7.103, -10.033], [2.012, 6.992, -10.006], [-6.014, 7.162, -10.016], [-0.014, 5.653, -10.041], [4.039, 5.654, -10.044], [0.005, 11.458, -9.995], [-4.008, 5.778, -9.996], [2.01, 8.507, -8.049], [-1.981, 8.523, -8.03], [-2.027, 2.847, -8.03], [2.011, 2.869, -8.01], [0.015, 9.951, -8.042], [-4.024, 4.274, -8.042], [-0.015, 4.248, -8.027], [4.035, 4.249, -8.028], [-4.014, 5.676, -6.021], [2.007, 7.095, -6.021], [0.0, 0.0, -6.021], [-2.007, 7.095, -6.021], [0.0, 5.676, -6.021], [-2.007, 1.419, -6.021], [4.014, 5.676, -6.021], [2.007, 1.419, -6.021], [-2.007, 8.514, -4.014], [-4.014, 4.257, -4.014], [2.007, 2.838, -4.014], [0.0, 9.934, -4.014], [2.007, 8.514, -4.014], [0.0, 4.257, -4.014], [-2.007, 2.838, -4.014], [4.014, 4.257, -4.014], [0.0, 0.0, -2.007], [-2.007, 7.095, -2.007], [4.014, 5.676, -2.007], [2.007, 1.419, -2.007], [-4.014, 5.676, -2.007], [2.007, 7.095, -2.007], [0.0, 5.676, -2.007], [-2.007, 1.419, -2.007], [2.007, 2.838, 0.0], [0.0, 9.934, 0.0], [-2.007, 2.838, 0.0], [4.014, 4.257, 0.0], [-2.007, 8.514, 0.0], [-4.014, 4.257, 0.0], [2.007, 8.514, 0.0], [0.0, 4.257, 0.0], [4.014, 5.676, 2.007], [2.007, 1.419, 2.007], [0.0, 5.676, 2.007], [-2.007, 1.419, 2.007], [0.0, 0.0, 2.007], [-2.007, 7.095, 2.007], [-4.014, 5.676, 2.007], [2.007, 7.095, 2.007], [-2.007, 2.838, 4.014], [4.014, 4.257, 4.014], [2.007, 8.514, 4.014], [0.0, 4.257, 4.014], [2.007, 2.838, 4.014], [0.0, 9.934, 4.014], [-2.007, 8.514, 4.014], [-4.014, 4.257, 4.014], [0.0, 5.676, 6.021], [-2.007, 1.419, 6.021], [-4.014, 5.676, 6.021], [2.007, 7.095, 6.021], [4.014, 5.676, 6.021], [2.007, 1.419, 6.021], [0.0, 0.0, 6.021], [-2.007, 7.095, 6.021], [4.027, 4.244, 8.026], [-0.017, 4.246, 8.026], [0.005, 9.946, 8.049], [-4.022, 4.271, 8.049], [2.004, 2.862, 8.013], [-1.991, 8.514, 8.036], [-2.026, 2.838, 8.036], [2.006, 8.509, 8.052], [4.013, 5.67, 10.029], [-0.006, 5.671, 10.03], [0.004, 11.412, 10.037], [-4.025, 5.739, 10.037], [-6.025, 7.132, 10.005], [2.004, 7.026, 10.019], [5.988, 7.083, 10.036], [-1.982, 7.085, 10.036], [-4.228, 4.266, 11.968], [0.208, 9.938, 11.97], [4.126, 4.173, 12.004], [-0.13, 4.175, 12.004], [1.999, 2.774, 12.053], [-2.211, 2.781, 12.052], [-1.814, 8.462, 12.05], [2.006, 8.269, 12.121], [-7.233, 5.48, 13.932], [-4.817, 5.483, 13.929], [4.273, 5.503, 13.965], [-0.27, 5.504, 13.963], [-0.445, 9.222, 14.073], [-3.582, 3.544, 14.072], [6.558, 5.494, 14.067], [-2.558, 5.495, 14.065], [3.097, 3.552, 14.101], [0.903, 3.55, 14.096], [1.999, 5.53, 14.108], [-0.298, 1.649, 14.107], [-3.727, 7.326, 14.109], [2.0, 1.639, 14.1], [5.467, 7.341, 14.112], [-1.466, 7.342, 14.113], [0.847, 7.373, 14.121], [3.157, 7.374, 14.12], [-1.394, 3.565, 14.168], [-2.629, 9.244, 14.165], [-6.026, 5.968, 15.793], [-4.886, 4.12, 15.816], [0.858, 9.795, 15.819], [7.738, 6.012, 15.826], [-3.736, 6.012, 15.828], [3.14, 6.057, 15.86], [0.862, 6.06, 15.864], [-0.274, 7.957, 15.885], [4.277, 7.957, 15.885], [2.003, 4.167, 15.88], [5.423, 6.053, 15.867], [-2.562, 4.167, 15.879], [-1.422, 6.052, 15.865], [-1.463, 9.844, 15.881], [0.864, 2.225, 15.894], [-0.269, 4.15, 15.883], [4.27, 4.148, 15.883], [-4.891, 7.903, 15.896], [-1.44, 2.25, 15.913], [-2.587, 7.927, 15.911], [2.0, 7.917, 15.916], [-3.726, 3.571, 17.652], [-4.874, 5.454, 17.624], [-7.178, 5.453, 17.627], [-0.292, 1.662, 17.67], [-1.432, 3.562, 17.664], [-2.583, 5.462, 17.64], [-3.73, 7.339, 17.669], [2.0, 1.648, 17.675], [0.867, 3.547, 17.656], [-0.288, 5.459, 17.644], [-1.436, 7.353, 17.68], [3.136, 3.548, 17.658], [2.002, 5.466, 17.651], [0.859, 7.355, 17.687], [-0.3, 9.248, 17.652], [-2.59, 9.239, 17.666], [4.292, 5.458, 17.646], [3.146, 7.354, 17.686], [2.002, 9.245, 17.613], [6.587, 5.463, 17.639], [5.438, 7.352, 17.679], [4.298, 7.936, 19.449], [-4.877, 4.147, 19.434], [0.85, 9.821, 19.435], [7.736, 6.034, 19.428], [-1.439, 2.252, 19.456], [-2.579, 4.149, 19.439], [-3.734, 6.035, 19.428], [-6.027, 6.03, 19.424], [0.854, 2.252, 19.452], [-0.29, 4.148, 19.446], [-1.44, 6.042, 19.435], [-4.881, 7.928, 19.453], [2.003, 4.146, 19.44], [0.856, 6.045, 19.439], [-0.293, 7.934, 19.45], [-2.588, 7.927, 19.457], [4.29, 4.145, 19.447], [3.147, 6.044, 19.437], [2.002, 7.93, 19.457], [-1.444, 9.825, 19.442], [5.442, 6.043, 19.437], [-3.732, 3.558, 21.229], [-4.88, 5.451, 21.207], [-7.172, 5.448, 21.209], [-0.292, 1.662, 21.226], [-1.436, 3.555, 21.225], [-2.585, 5.452, 21.208], [-3.733, 7.34, 21.227], [2.0, 1.663, 21.231], [0.857, 3.555, 21.228], [-0.293, 5.451, 21.213], [-1.438, 7.342, 21.231], [3.147, 3.554, 21.226], [2.004, 5.453, 21.21], [0.859, 7.345, 21.237], [-0.292, 9.233, 21.23], [-2.586, 9.231, 21.231], [4.296, 5.448, 21.215], [3.15, 7.343, 21.231], [2.003, 9.234, 21.219], [6.59, 5.448, 21.208], [5.442, 7.342, 21.234], [4.299, 7.93, 23.007], [-4.879, 4.146, 23.005], [0.853, 9.817, 23.006], [7.732, 6.032, 22.989], [-1.438, 2.253, 23.009], [-2.582, 4.145, 23.004], [-3.736, 6.035, 22.988], [-6.028, 6.033, 22.988], [0.848, 2.251, 23.007], [-0.294, 4.145, 23.007], [-1.44, 6.037, 22.988], [-4.884, 7.928, 23.007], [2.005, 4.142, 23.004], [0.858, 6.037, 22.994], [-0.29, 7.927, 23.01], [-2.589, 7.924, 23.013], [4.294, 4.14, 23.01], [3.151, 6.036, 22.991], [2.008, 7.927, 23.011], [-1.44, 9.815, 23.013], [5.447, 6.034, 22.992], [-3.727, 3.564, 24.802], [-4.887, 5.448, 24.763], [-7.176, 5.444, 24.763], [-0.302, 1.658, 24.786], [-1.437, 3.562, 24.786], [-2.587, 5.456, 24.764], [-3.748, 7.339, 24.791], [1.998, 1.665, 24.783], [0.851, 3.562, 24.802], [-0.291, 5.455, 24.766], [-1.437, 7.344, 24.778], [3.149, 3.559, 24.795], [2.011, 5.449, 24.762], [0.87, 7.34, 24.795], [-0.287, 9.236, 24.813], [-2.589, 9.234, 24.812], [4.299, 5.442, 24.767], [3.155, 7.339, 24.781], [2.004, 9.238, 24.793], [6.589, 5.435, 24.765], [5.454, 7.335, 24.791]]}}, {"contact_face": "(10-10)", "contact_strains_percent": [4.0, -1.2], "area_angstrom2": 91.1, "formula": "Al52As52Be154", "electron_barrier_eV": 0.83, "hole_barrier_eV": 1.16, "interface_energy_J_per_m2": 1.86, "k_mesh": [4, 4, 1], "largest_force_eV_per_angstrom": 0.092, "relaxation_settled": true, "thickest_mixed_layer_angstrom": 0.0, "contact_atoms": 154, "contact_atoms_over_3.6_angstrom_from_the_semiconductors": 113, "structure_from_the_learned_potential": {"lattice_angstrom": [[8.028, 5.676, 0.0], [-8.028, 5.676, 0.0], [-4.785, -2.146, 40.407]], "species": ["Be", "Be", "Be", "Be", "Be", "Be", "Be", "Be", "Be", "Be", "Be", "Be", "Be", "Be", "Be", "Be", "Be", "Be", "Be", "Be", "Be", "Be", "Be", "Be", "Be", "Be", "Be", "Be", "Be", "Be", "Be", "Be", "Be", "Be", "Be", "Be", "Be", "Be", "Be", "Be", "Be", "Be", "Be", "Be", "Al", "Al", "As", "Al", "Al", "As", "As", "As", "As", "As", "As", "Al", "Al", "As", "Al", "Al", "Al", "Al", "Al", "Al", "As", "As", "As", "As", "Al", "As", "Al", "As", "Al", "As", "Al", "As", "Al", "As", "Al", "As", "Al", "As", "Al", "As", "Al", "As", "Al", "As", "Al", "As", "Al", "As", "Al", "As", "Al", "As", "Al", "As", "Al", "As", "Al", "As", "Al", "As", "Al", "As", "Al", "As", "Al", "As", "Al", "As", "Al", "As", "Al", "As", "Al", "As", "Al", "As", "Al", "As", "Al", "As", "As", "As", "As", "As", "Al", "Al", "Al", "Al", "Al", "Al", "As", "Al", "Al", "As", "As", "As", "As", "As", "As", "Al", "Al", "As", "Al", "Al", "Be", "Be", "Be", "Be", "Be", "Be", "Be", "Be", "Be", "Be", "Be", "Be", "Be", "Be", "Be", "Be", "Be", "Be", "Be", "Be", "Be", "Be", "Be", "Be", "Be", "Be", "Be", "Be", "Be", "Be", "Be", "Be", "Be", "Be", "Be", "Be", "Be", "Be", "Be", "Be", "Be", "Be", "Be", "Be", "Be", "Be", "Be", "Be", "Be", "Be", "Be", "Be", "Be", "Be", "Be", "Be", "Be", "Be", "Be", "Be", "Be", "Be", "Be", "Be", "Be", "Be", "Be", "Be", "Be", "Be", "Be", "Be", "Be", "Be", "Be", "Be", "Be", "Be", "Be", "Be", "Be", "Be", "Be", "Be", "Be", "Be", "Be", "Be", "Be", "Be", "Be", "Be", "Be", "Be", "Be", "Be", "Be", "Be", "Be", "Be", "Be", "Be", "Be", "Be", "Be", "Be", "Be", "Be", "Be", "Be"], "cartesian_positions_angstrom": [[6.516, 5.373, -16.644], [-7.347, 5.874, -16.636], [2.122, 4.33, -16.61], [-5.147, 6.403, -16.608], [-2.24, 3.303, -16.61], [3.593, 8.458, -16.599], [-0.06, 3.833, -16.6], [-0.793, 7.427, -16.571], [4.337, 4.857, -16.573], [1.393, 7.922, -16.572], [-2.967, 6.924, -16.563], [1.382, 2.248, -16.026], [-0.783, 1.754, -15.993], [5.07, 6.921, -15.979], [2.879, 6.383, -15.93], [3.592, 2.801, -15.928], [-5.893, 4.341, -15.933], [-2.239, 9.009, -15.916], [-0.046, 9.5, -15.924], [0.669, 5.868, -15.885], [-3.704, 4.848, -15.89], [-1.519, 5.362, -15.829], [5.463, 5.152, -14.664], [7.615, 5.667, -14.669], [-6.26, 6.147, -14.669], [2.498, 8.174, -14.644], [-4.074, 6.674, -14.632], [-3.324, 3.011, -14.644], [-1.158, 3.52, -14.642], [1.058, 4.043, -14.634], [0.292, 7.667, -14.612], [3.213, 4.619, -14.501], [-1.887, 7.185, -14.474], [2.438, 2.461, -14.169], [6.166, 7.155, -14.087], [0.343, 1.993, -14.022], [1.785, 6.196, -13.992], [-3.344, 8.739, -13.989], [-1.089, 9.308, -13.997], [3.965, 6.68, -13.979], [1.023, 9.796, -13.995], [-4.81, 4.602, -13.977], [-2.699, 5.08, -13.865], [-0.398, 5.591, -13.846], [2.171, 8.296, -12.243], [-1.927, 2.888, -12.141], [3.913, 4.187, -12.13], [-2.034, 8.239, -12.039], [1.764, 2.93, -11.979], [0.042, 9.652, -11.966], [-3.938, 4.297, -11.94], [-0.084, 4.516, -11.888], [6.061, 7.089, -10.125], [2.087, 7.079, -10.069], [-6.083, 7.089, -10.044], [-0.012, 11.312, -10.093], [4.084, 5.67, -10.073], [-2.051, 7.08, -9.93], [-4.066, 5.713, -9.971], [0.018, 5.778, -9.879], [-2.002, 2.807, -8.058], [2.032, 8.506, -8.04], [1.995, 2.827, -8.023], [-2.011, 8.565, -7.98], [4.002, 4.262, -8.053], [0.018, 9.93, -8.05], [-4.004, 4.243, -8.017], [-0.003, 4.239, -7.994], [-4.014, 5.676, -6.021], [2.007, 7.095, -6.021], [0.0, 0.0, -6.021], [-2.007, 7.095, -6.021], [0.0, 5.676, -6.021], [-2.007, 1.419, -6.021], [4.014, 5.676, -6.021], [2.007, 1.419, -6.021], [-2.007, 8.514, -4.014], [-4.014, 4.257, -4.014], [2.007, 2.838, -4.014], [0.0, 9.934, -4.014], [2.007, 8.514, -4.014], [0.0, 4.257, -4.014], [-2.007, 2.838, -4.014], [4.014, 4.257, -4.014], [0.0, 0.0, -2.007], [-2.007, 7.095, -2.007], [4.014, 5.676, -2.007], [2.007, 1.419, -2.007], [-4.014, 5.676, -2.007], [2.007, 7.095, -2.007], [0.0, 5.676, -2.007], [-2.007, 1.419, -2.007], [2.007, 2.838, 0.0], [0.0, 9.934, 0.0], [-2.007, 2.838, 0.0], [4.014, 4.257, 0.0], [-2.007, 8.514, 0.0], [-4.014, 4.257, 0.0], [2.007, 8.514, 0.0], [0.0, 4.257, 0.0], [4.014, 5.676, 2.007], [2.007, 1.419, 2.007], [0.0, 5.676, 2.007], [-2.007, 1.419, 2.007], [0.0, 0.0, 2.007], [-2.007, 7.095, 2.007], [-4.014, 5.676, 2.007], [2.007, 7.095, 2.007], [-2.007, 2.838, 4.014], [4.014, 4.257, 4.014], [2.007, 8.514, 4.014], [0.0, 4.257, 4.014], [2.007, 2.838, 4.014], [0.0, 9.934, 4.014], [-2.007, 8.514, 4.014], [-4.014, 4.257, 4.014], [0.0, 5.676, 6.021], [-2.007, 1.419, 6.021], [-4.014, 5.676, 6.021], [2.007, 7.095, 6.021], [4.014, 5.676, 6.021], [2.007, 1.419, 6.021], [0.0, 0.0, 6.021], [-2.007, 7.095, 6.021], [-4.021, 4.237, 7.993], [0.004, 9.915, 8.015], [-0.017, 4.256, 8.049], [4.031, 4.257, 8.055], [2.001, 2.889, 7.979], [-2.025, 2.82, 8.029], [-1.988, 8.505, 8.038], [2.009, 8.482, 8.057], [-4.01, 5.773, 9.879], [-0.064, 11.377, 9.972], [-6.082, 7.072, 9.921], [0.066, 5.671, 10.057], [4.005, 5.638, 10.101], [5.963, 7.099, 10.064], [-1.938, 7.069, 10.063], [2.044, 7.083, 10.119], [-4.114, 4.502, 11.881], [0.06, 9.949, 11.937], [4.034, 3.964, 11.971], [-2.239, 2.956, 12.002], [1.955, 2.57, 12.018], [-0.097, 4.247, 12.156], [2.079, 8.545, 12.144], [-1.863, 8.276, 12.237], [-4.45, 5.522, 13.851], [-6.744, 5.009, 13.869], [-0.832, 10.202, 13.976], [5.008, 4.042, 14.002], [-0.087, 6.58, 13.953], [0.625, 2.983, 13.975], [2.895, 3.554, 14.002], [-2.274, 6.113, 13.992], [4.323, 7.593, 14.018], [2.125, 7.077, 14.073], [-1.614, 2.38, 14.177], [-5.936, 7.115, 14.467], [-0.847, 4.532, 14.531], [-3.756, 7.592, 14.616], [-2.991, 3.961, 14.633], [0.657, 8.604, 14.631], [-0.093, 0.924, 14.63], [2.819, 9.116, 14.642], [-1.548, 8.09, 14.631], [5.749, 6.069, 14.68], [3.569, 5.592, 14.667], [1.42, 5.068, 14.666], [-5.573, 5.281, 15.827], [0.269, 10.444, 15.89], [-3.384, 5.786, 15.882], [3.93, 3.744, 15.927], [1.734, 3.247, 15.914], [-1.916, 9.938, 15.936], [-1.171, 6.301, 15.923], [-0.459, 2.721, 15.932], [1.015, 6.835, 15.965], [3.193, 7.35, 15.993], [-2.668, 2.17, 16.026], [1.011, 1.168, 16.564], [-2.654, 7.842, 16.57], [0.287, 4.777, 16.574], [-4.842, 7.346, 16.572], [-4.112, 3.751, 16.597], [-0.455, 8.377, 16.592], [1.735, 8.897, 16.605], [6.86, 6.325, 16.614], [-1.927, 4.25, 16.614], [4.661, 5.796, 16.637], [2.466, 5.294, 16.645], [4.282, 7.614, 17.936], [-0.813, 10.181, 17.905], [-1.554, 2.45, 17.941], [2.096, 7.095, 17.951], [-6.658, 5.038, 17.879], [0.631, 2.968, 17.892], [-4.473, 5.547, 17.882], [2.829, 3.472, 17.901], [-2.282, 6.056, 17.907], [5.018, 3.988, 17.914], [-0.093, 6.569, 17.905], [5.756, 6.058, 18.573], [0.637, 8.641, 18.569], [-0.084, 0.899, 18.571], [3.56, 5.54, 18.58], [2.822, 9.168, 18.572], [-5.929, 7.092, 18.54], [-3.012, 4.002, 18.576], [-3.744, 7.599, 18.559], [-0.824, 4.513, 18.561], [-1.548, 8.117, 18.552], [1.37, 5.024, 18.572], [-2.648, 2.191, 19.884], [0.273, 10.443, 19.874], [-0.456, 2.705, 19.87], [3.191, 7.358, 19.883], [-5.568, 5.29, 19.865], [1.73, 3.214, 19.863], [-3.379, 5.801, 19.877], [3.922, 3.728, 19.867], [-1.189, 6.317, 19.869], [-1.912, 9.922, 19.877], [0.998, 6.837, 19.879], [6.845, 6.318, 20.54], [1.732, 8.907, 20.546], [1.003, 1.151, 20.533], [4.653, 5.798, 20.524], [-4.108, 3.746, 20.538], [-4.836, 7.343, 20.53], [-1.917, 4.254, 20.541], [-2.645, 7.858, 20.524], [0.271, 4.769, 20.523], [-0.455, 8.382, 20.541], [2.462, 5.286, 20.526], [-1.556, 2.447, 21.852], [-6.664, 5.031, 21.864], [0.636, 2.955, 21.825], [4.283, 7.613, 21.831], [-4.479, 5.539, 21.845], [2.826, 3.47, 21.823], [-2.284, 6.054, 21.852], [5.021, 3.99, 21.834], [-0.097, 6.574, 21.837], [-0.818, 10.186, 21.842], [2.089, 7.102, 21.837], [-0.099, 0.904, 22.516], [2.824, 9.163, 22.524], [-5.929, 7.085, 22.502], [5.742, 6.061, 22.471], [-3.012, 3.992, 22.502], [-3.74, 7.6, 22.493], [-0.824, 4.504, 22.497], [-1.544, 8.119, 22.499], [1.365, 5.027, 22.453], [0.639, 8.652, 22.529], [3.55, 5.547, 22.471]]}, "structure_relaxed_in_r2scan": {"lattice_angstrom": [[8.028, 5.676, 0.0], [-8.028, 5.676, 0.0], [-4.782, -2.145, 40.405]], "species": ["Be", "Be", "Be", "Be", "Be", "Be", "Be", "Be", "Be", "Be", "Be", "Be", "Be", "Be", "Be", "Be", "Be", "Be", "Be", "Be", "Be", "Be", "Be", "Be", "Be", "Be", "Be", "Be", "Be", "Be", "Be", "Be", "Be", "Be", "Be", "Be", "Be", "Be", "Be", "Be", "Be", "Be", "Be", "Be", "Al", "Al", "As", "Al", "Al", "As", "As", "As", "As", "As", "As", "Al", "Al", "As", "Al", "Al", "Al", "Al", "Al", "Al", "As", "As", "As", "As", "Al", "As", "Al", "As", "Al", "As", "Al", "As", "Al", "As", "Al", "As", "Al", "As", "Al", "As", "Al", "As", "Al", "As", "Al", "As", "Al", "As", "Al", "As", "Al", "As", "Al", "As", "Al", "As", "Al", "As", "Al", "As", "Al", "As", "Al", "As", "Al", "As", "Al", "As", "Al", "As", "Al", "As", "Al", "As", "Al", "As", "Al", "As", "Al", "As", "As", "As", "As", "As", "Al", "Al", "Al", "Al", "Al", "Al", "As", "Al", "Al", "As", "As", "As", "As", "As", "As", "Al", "Al", "As", "Al", "Al", "Be", "Be", "Be", "Be", "Be", "Be", "Be", "Be", "Be", "Be", "Be", "Be", "Be", "Be", "Be", "Be", "Be", "Be", "Be", "Be", "Be", "Be", "Be", "Be", "Be", "Be", "Be", "Be", "Be", "Be", "Be", "Be", "Be", "Be", "Be", "Be", "Be", "Be", "Be", "Be", "Be", "Be", "Be", "Be", "Be", "Be", "Be", "Be", "Be", "Be", "Be", "Be", "Be", "Be", "Be", "Be", "Be", "Be", "Be", "Be", "Be", "Be", "Be", "Be", "Be", "Be", "Be", "Be", "Be", "Be", "Be", "Be", "Be", "Be", "Be", "Be", "Be", "Be", "Be", "Be", "Be", "Be", "Be", "Be", "Be", "Be", "Be", "Be", "Be", "Be", "Be", "Be", "Be", "Be", "Be", "Be", "Be", "Be", "Be", "Be", "Be", "Be", "Be", "Be", "Be", "Be", "Be", "Be", "Be", "Be"], "cartesian_positions_angstrom": [[6.512, 5.374, -16.649], [-7.348, 5.876, -16.645], [2.124, 4.327, -16.613], [-5.147, 6.401, -16.614], [-2.244, 3.299, -16.595], [3.604, 8.466, -16.608], [-0.068, 3.816, -16.595], [-0.78, 7.434, -16.554], [4.348, 4.852, -16.573], [1.39, 7.918, -16.548], [-2.978, 6.922, -16.55], [1.383, 2.243, -16.025], [-0.788, 1.747, -15.99], [5.08, 6.929, -15.971], [2.892, 6.377, -15.899], [3.588, 2.796, -15.927], [-5.899, 4.343, -15.925], [-2.241, 9.012, -15.91], [-0.05, 9.503, -15.917], [0.67, 5.86, -15.876], [-3.714, 4.846, -15.883], [-1.515, 5.36, -15.807], [5.469, 5.154, -14.684], [7.621, 5.672, -14.674], [-6.264, 6.141, -14.677], [2.518, 8.194, -14.625], [-4.088, 6.665, -14.645], [-3.334, 3.027, -14.654], [-1.154, 3.528, -14.648], [1.054, 4.039, -14.651], [0.296, 7.667, -14.607], [3.197, 4.599, -14.494], [-1.881, 7.185, -14.427], [2.425, 2.446, -14.175], [6.172, 7.152, -14.078], [0.355, 1.988, -14.041], [1.79, 6.191, -13.987], [-3.351, 8.713, -13.976], [-1.092, 9.336, -14.006], [3.986, 6.705, -13.96], [1.024, 9.808, -14.0], [-4.824, 4.601, -13.978], [-2.708, 5.081, -13.875], [-0.4, 5.604, -13.846], [2.184, 8.306, -12.242], [-1.971, 2.823, -12.146], [3.91, 4.2, -12.131], [-1.997, 8.23, -12.048], [1.725, 2.965, -12.019], [0.05, 9.626, -11.94], [-3.942, 4.281, -11.919], [-0.153, 4.493, -11.877], [6.063, 7.089, -10.088], [2.09, 7.063, -10.074], [-6.08, 7.118, -10.071], [-0.004, 11.318, -10.096], [4.096, 5.66, -10.052], [-2.066, 7.095, -9.927], [-4.076, 5.723, -9.976], [0.0, 5.78, -9.888], [-2.005, 2.818, -8.055], [2.033, 8.5, -8.054], [1.989, 2.823, -8.039], [-2.01, 8.57, -7.988], [3.997, 4.256, -8.039], [0.024, 9.933, -8.048], [-4.011, 4.252, -8.014], [-0.003, 4.248, -7.988], [-4.014, 5.676, -6.021], [2.007, 7.095, -6.021], [0.0, 0.0, -6.021], [-2.007, 7.095, -6.021], [0.0, 5.676, -6.021], [-2.007, 1.419, -6.021], [4.014, 5.676, -6.021], [2.007, 1.419, -6.021], [-2.007, 8.514, -4.014], [-4.014, 4.257, -4.014], [2.007, 2.838, -4.014], [0.0, 9.934, -4.014], [2.007, 8.514, -4.014], [0.0, 4.257, -4.014], [-2.007, 2.838, -4.014], [4.014, 4.257, -4.014], [0.0, 0.0, -2.007], [-2.007, 7.095, -2.007], [4.014, 5.676, -2.007], [2.007, 1.419, -2.007], [-4.014, 5.676, -2.007], [2.007, 7.095, -2.007], [0.0, 5.676, -2.007], [-2.007, 1.419, -2.007], [2.007, 2.838, 0.0], [0.0, 9.934, 0.0], [-2.007, 2.838, 0.0], [4.014, 4.257, 0.0], [-2.007, 8.514, 0.0], [-4.014, 4.257, 0.0], [2.007, 8.514, 0.0], [0.0, 4.257, 0.0], [4.014, 5.676, 2.007], [2.007, 1.419, 2.007], [0.0, 5.676, 2.007], [-2.007, 1.419, 2.007], [0.0, 0.0, 2.007], [-2.007, 7.095, 2.007], [-4.014, 5.676, 2.007], [2.007, 7.095, 2.007], [-2.007, 2.838, 4.014], [4.014, 4.257, 4.014], [2.007, 8.514, 4.014], [0.0, 4.257, 4.014], [2.007, 2.838, 4.014], [0.0, 9.934, 4.014], [-2.007, 8.514, 4.014], [-4.014, 4.257, 4.014], [0.0, 5.676, 6.021], [-2.007, 1.419, 6.021], [-4.014, 5.676, 6.021], [2.007, 7.095, 6.021], [4.014, 5.676, 6.021], [2.007, 1.419, 6.021], [0.0, 0.0, 6.021], [-2.007, 7.095, 6.021], [-4.016, 4.255, 7.993], [-0.001, 9.933, 8.019], [-0.017, 4.254, 8.038], [4.043, 4.273, 8.062], [2.01, 2.903, 7.985], [-2.026, 2.821, 8.046], [-1.986, 8.506, 8.05], [2.011, 8.504, 8.049], [-4.023, 5.785, 9.898], [-0.071, 11.4, 9.985], [-6.097, 7.104, 9.925], [0.087, 5.684, 10.028], [4.025, 5.665, 10.117], [5.984, 7.158, 10.109], [-1.932, 7.066, 10.072], [2.059, 7.099, 10.075], [-4.165, 4.481, 11.88], [0.082, 9.938, 11.917], [4.051, 3.94, 11.938], [-2.238, 3.03, 12.073], [2.024, 2.543, 12.051], [-0.105, 4.419, 12.24], [2.057, 8.475, 12.153], [-1.833, 8.319, 12.226], [-4.462, 5.528, 13.864], [-6.753, 5.001, 13.882], [-0.844, 10.192, 13.978], [5.01, 4.044, 14.003], [-0.065, 6.538, 13.869], [0.61, 2.959, 13.943], [2.9, 3.585, 14.016], [-2.287, 6.075, 13.984], [4.324, 7.579, 14.034], [2.141, 7.069, 14.061], [-1.634, 2.352, 14.184], [-5.938, 7.113, 14.419], [-0.882, 4.488, 14.571], [-3.754, 7.584, 14.603], [-3.016, 3.938, 14.658], [0.645, 8.604, 14.624], [-0.109, 0.906, 14.634], [2.815, 9.115, 14.646], [-1.532, 8.084, 14.588], [5.738, 6.055, 14.688], [3.577, 5.596, 14.668], [1.43, 5.058, 14.692], [-5.571, 5.272, 15.813], [0.263, 10.44, 15.879], [-3.388, 5.767, 15.872], [3.927, 3.744, 15.92], [1.731, 3.246, 15.905], [-1.922, 9.939, 15.924], [-1.147, 6.281, 15.87], [-0.464, 2.707, 15.935], [1.028, 6.836, 15.944], [3.179, 7.335, 15.994], [-2.671, 2.162, 16.019], [0.996, 1.159, 16.549], [-2.655, 7.824, 16.538], [0.294, 4.766, 16.58], [-4.831, 7.345, 16.549], [-4.129, 3.727, 16.6], [-0.446, 8.373, 16.583], [1.722, 8.882, 16.592], [6.855, 6.323, 16.608], [-1.927, 4.238, 16.616], [4.658, 5.797, 16.648], [2.456, 5.29, 16.646], [4.286, 7.607, 17.945], [-0.815, 10.179, 17.896], [-1.562, 2.434, 17.941], [2.099, 7.096, 17.94], [-6.659, 5.023, 17.87], [0.632, 2.96, 17.886], [-4.468, 5.537, 17.871], [2.828, 3.472, 17.899], [-2.274, 6.044, 17.901], [5.012, 3.981, 17.899], [-0.087, 6.562, 17.886], [5.746, 6.046, 18.571], [0.632, 8.635, 18.568], [-0.087, 0.895, 18.57], [3.564, 5.542, 18.569], [2.822, 9.163, 18.57], [-5.929, 7.087, 18.516], [-3.014, 3.996, 18.566], [-3.744, 7.589, 18.547], [-0.826, 4.504, 18.556], [-1.548, 8.108, 18.521], [1.366, 5.019, 18.578], [-2.644, 2.188, 19.88], [0.269, 10.436, 19.876], [-0.458, 2.7, 19.874], [3.184, 7.35, 19.886], [-5.562, 5.283, 19.864], [1.73, 3.208, 19.861], [-3.378, 5.789, 19.885], [3.924, 3.724, 19.858], [-1.18, 6.307, 19.858], [-1.91, 9.916, 19.872], [1.007, 6.837, 19.883], [6.842, 6.313, 20.531], [1.733, 8.903, 20.547], [0.998, 1.146, 20.528], [4.654, 5.792, 20.525], [-4.109, 3.739, 20.533], [-4.833, 7.342, 20.522], [-1.916, 4.246, 20.55], [-2.646, 7.848, 20.512], [0.28, 4.766, 20.52], [-0.453, 8.376, 20.531], [2.457, 5.278, 20.52], [-1.557, 2.442, 21.856], [-6.66, 5.028, 21.884], [0.639, 2.955, 21.819], [4.287, 7.61, 21.842], [-4.475, 5.533, 21.846], [2.833, 3.474, 21.825], [-2.274, 6.052, 21.872], [5.019, 3.98, 21.831], [-0.099, 6.57, 21.836], [-0.818, 10.182, 21.841], [2.094, 7.101, 21.836], [-0.098, 0.9, 22.52], [2.829, 9.158, 22.534], [-5.928, 7.086, 22.497], [5.737, 6.047, 22.468], [-3.005, 3.989, 22.503], [-3.745, 7.596, 22.499], [-0.819, 4.5, 22.504], [-1.545, 8.118, 22.495], [1.367, 5.028, 22.457], [0.638, 8.641, 22.536], [3.556, 5.542, 22.461]]}}], "notes_on_the_results": {"notes": ["the search could add or remove atoms at the chemical potentials given, as if from a reservoir, and the interface energy includes what that gained; had the two crystals been their only source, with pure elements left over, the same cells would give 1.81 J/m², or less if those elements reacted in turn"]}, "run_times": ["structure search with the learned potential PET-MAD, 5 runs (131 to 292 atoms): 624 to 1,199 s each on 16 vCPUs (AMD EPYC, Intel Xeon).", "r²SCAN relaxation in our DFT code, 4 runs (131 to 292 atoms): 124 to 1,458 s each on 16 vCPUs (Intel Xeon).", "r²SCAN single point in our DFT code (264 atoms): 896 s on 16 vCPUs (AMD EPYC).", "r²SCAN single point in our DFT code (131 atoms): 89 s on 16 vCPUs (Intel Xeon).", "r²SCAN single point in our DFT code, 2 runs (258 to 292 atoms): 211 to 317 s each on 60 vCPUs (AMD EPYC, Intel Xeon)."]}